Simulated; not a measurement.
{"formula": "Pd4Au3Sb", "space_group": "I4/mmm", "property": "electric field gradients and quadrupole couplings", "method": {"name": "r²SCAN", "program": "our DFT code", "known_error": "These runs use's own PAW data, which differ from the ground state's."}, "notes": ["The gradients are for atoms at rest. Vzz is the tensor's principal value of largest size. A coupling is the size of eQVzz/h, for the isotope's tabulated quadrupole moment Q (Stone, IAEA, INDC(NDS)-0833, 2021). A site's number counts its element's sites in the structure's order.", "Spin–orbit coupling is left out, which can move the gradients at and beside Au and Sb. In our tests it moved some heavy elements' by next to nothing, and Bi's in Bi₂Se₃ by over half."], "caution": "Some of these results are doubtful; see the notes after them.", "structure": {"cell": {"a": 4.752, "c": 11.788}, "sites": [["Pd", "8g", 0, 0.5, 0.1218], ["Au", "2a", 0, 0, 0], ["Au", "4e", 0, 0, 0.2465], ["Sb", "2b", 0, 0, 0.5]], "relaxed_in": "r²SCAN", "starting_structure": "a calculated one from the Alexandria database"}, "values": {"sites": {"Pd": {"Vzz_1e21_V_per_m2": 4.98, "asymmetry": 0.46, "isotope": "105Pd", "quadrupole_coupling_size_MHz": 79.4, "highest_NQR_line_MHz": 22.9}, "Au1": {"Vzz_1e21_V_per_m2": -7.79, "asymmetry": 0.0, "Vzz_axis": "along c (towards a neighbouring Au)", "isotope": "197Au", "quadrupole_coupling_size_MHz": 103, "highest_NQR_line_MHz": 51.5}, "Au2": {"Vzz_1e21_V_per_m2": 1.55, "asymmetry": 0.0, "Vzz_axis": "along c (along its bonds to Au and Sb)", "isotope": "197Au", "quadrupole_coupling_size_MHz": 20.6, "highest_NQR_line_MHz": 10.3}, "Sb": {"Vzz_1e21_V_per_m2": 6.17, "asymmetry": 0.0, "isotope": "121Sb", "quadrupole_coupling_size_MHz": 81.0, "highest_NQR_line_MHz": 24.3}}}, "ground_state": {"method": "r²SCAN", "program": "our DFT code", "energy_above_hull_meV_per_atom": 40, "magnetic_order": "none"}, "notes_on_the_results": {"notes": ["By Löwdin's projections in our DFT code, Au1's d orbitals hold 9.75 electrons, and dxy + dx²−y² − (dxz + dyz)/2 − dz² is −0.01, with z along the axis of Vzz; Au2's d orbitals hold 9.75 electrons, and dxy + dx²−y² − (dxz + dyz)/2 − dz² is +0.03, with z along the axis of Vzz. These counts move charge from anions to cations, so they compare only between sites with like neighbours, and to about 0.03 electron. A positive imbalance makes Vzz more positive, but uneven p orbitals, which aren't counted, often outweigh it.", "The gradient at Pd is what is left of large parts that cancel. In our repeats of gradients over 0.3 × 10²¹ V/m² that passed our other checks, our DFT code's and VASP's sizes differed by over a quarter at 3 of 36 sites of Pd.", "The gradient at Au1 and Au2 is less sure than the known error says. Those of linear gold(I) were 11 to 38% too small, and those of square-planar gold(III) up to 1.9 mm/s off, most of all where the measured one is near zero.", "At Pd and Sb, a coarser mesh of k-points may change the gradient by up to a quarter, or by 0.04 × 10²¹ V/m² where it is small.", "The remaining notes are on the crystal's structure and ground state.", "The crystal's relaxation moved far from the starting structure."]}, "run_times": {"this_property": ["Our DFT code, r²SCAN single point with electric field gradients (8 atoms, 3,087 k-points): 3.3 min on 4 vCPUs (Intel Xeon).", "Our DFT code, r²SCAN single point with electric field gradients on a coarser k-mesh as a check (8 atoms, 1,600 k-points): 25 s on 4 vCPUs (Intel Xeon).", "Our DFT code, r²SCAN single point (8 atoms, 864 k-points): 47 s on 4 vCPUs (Intel Xeon).", "Together these used 18 vCPU-minutes."]}}